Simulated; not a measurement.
{"formula": "NdRuSi2", "space_group": "P2_1/m", "property": "electric field gradients and quadrupole couplings", "method": {"name": "r²SCAN", "program": "our DFT code", "known_error": "In our tests on 74 crystals, 83 quadrupole couplings of various elements lay typically 10% from the measured ones, and within 25% four times in five, though small ones can be far off."}, "notes": ["The gradients are for atoms at rest. Vzz is the tensor's principal value of largest size. A coupling is the size of eQVzz/h, for the isotope's tabulated quadrupole moment Q (Stone, IAEA, INDC(NDS)-0833, 2021). A site's number counts its element's sites in the structure's order.", "In our tests on five metals of lanthanides with 4f in the core, each relaxed in both codes, our DFT code's and VASP's gradients at atoms other than the lanthanide and Pt differed by up to a quarter, and small ones and their asymmetries by more.", "Any hyperfine field from the 4f moments of Nd is left out.", "The remaining notes are on the crystal's structure and ground state.", "Nd is calculated as trivalent, with its 4f electrons held in the core, so their moment and levels are left out. Its PAW file is pslibrary's, regenerated with an added f projector that was set by agreement with VASP."], "caution": "Some of these results are doubtful; see the notes after them.", "structure": {"cell": {"a": 4.474, "b": 4.083, "c": 8.28, "beta": 102.24}, "sites": [["Nd", "2e", 0.0895, 0.25, 0.2016], ["Ru", "2e", 0.3812, 0.25, 0.6121], ["Si", "2e", 0.4628, 0.25, 0.9076], ["Si", "2e", 0.8317, 0.25, 0.5069]], "relaxed_in": "r²SCAN", "starting_structure": "a measured one from the Crystallography Open Database"}, "values": {"sites": {"Nd": {"Vzz_1e21_V_per_m2": null}, "Ru": {"Vzz_1e21_V_per_m2": -3.19, "asymmetry": 0.24, "Vzz_axis": "at 64° to its shortest bond (to Si)", "isotope": "101Ru", "quadrupole_coupling_size_MHz": 35.5, "highest_NQR_line_MHz": 10.5}, "Si1": {"Vzz_1e21_V_per_m2": 2.83, "asymmetry": 0.7}, "Si2": {"Vzz_1e21_V_per_m2": -2.21, "asymmetry": 0.6}}}, "ground_state": {"method": "r²SCAN", "program": "our DFT code", "energy_above_hull_meV_per_atom": 0, "magnetic_order_without_4f_moments": "none"}, "notes_on_the_results": {"notes": ["In 10²¹ V/m², Vzz comes out as +2.52 (asymmetry 0.63) at Nd. That isn't given as a value, since the 4f electrons are frozen as a round shell, which leaves out their own gradient.", "By Löwdin's projections, Ru's d orbitals hold 7.56 electrons, and dxy + dx²−y² − (dxz + dyz)/2 − dz² is −0.01, with z along the axis of Vzz. These counts move charge from anions to cations, so they compare only between sites with like neighbours, and to about 0.03 electron. A positive imbalance makes Vzz more positive, but uneven p orbitals, which aren't counted, often outweigh it.", "At Si1 and Si2, a coarser mesh of k-points may change the gradient by up to a quarter, or by 0.04 × 10²¹ V/m² where it is small.", "The remaining notes are on the crystal's structure and ground state.", "Learned potentials relaxed some other structures of this formula and put them higher, and DFT didn't calculate them, so one may still be lower."]}, "run_times": {"this_property": ["Our DFT code, r²SCAN single point with electric field gradients, 2 runs (8 atoms): 15 s (1,260 k-points) and 23 s (2,640 k-points) on 16 vCPUs (AMD EPYC).", "Our DFT code, r²SCAN single point (8 atoms, 600 k-points): 11 s on 16 vCPUs (AMD EPYC).", "Together these used 13 vCPU-minutes."]}}